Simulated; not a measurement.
{"compound": "La(C12H24N3)3", "formula": "C36H72LaN9", "g_per_mol": 769.9, "ligands_with_charges_guessed_from_their_bond_lengths": {"C12H24N3": "CC(C)N=C([N-]C(C)C)N1CCCCC1, bound by 2 N in the start"}, "crystal": "This packing is hypothetical. The start is the measured structure of Ce(C12H24N3)3 (at 100 K, Qiao et al., 2018, doi:10.1021/jacs.7b13339; COD 4131936), with its Ce replaced by La. A real crystal of the compound, if there is one, may pack or join in another way, which would probably make it less volatile. As it's used here, it's in P-1 and is made of molecules, with 2 C36H72LaN9 in a primitive cell.", "method": "Plane-wave PAW DFT in VASP 6.6.1, at 520 eV, without spin–orbit coupling. rev-vdW-DF2 relaxed the crystal, with its cell and in its starting symmetry unless a mode at Γ proved clearly unstable, and the free molecule. r²SCAN-D4, r²SCAN+rVV10 and, in all but the dearest crystals, PBE0-D4 are single points on those structures. The compound is taken to stay this crystal and to evaporate whole: melting, other crystal forms, the loss of a ligand and decomposition weren't calculated, so a value doesn't show that it can be sublimed. Each molecule is in a cube that keeps it over 9 Å from its images, with a dipole correction. The crystal's k-mesh is 2×2×1 for its energies, in a primitive cell of 9.9×11.9×17.7 Å, and repeats over at least 10.5 Å for its relaxation. PBE0's exact exchange is cut off at 7 Å in both phases. No larger or smaller molecule was tried in the vapour. Its vibrations weren't calculated, so it has no vapour pressure, and the crystal's stability is untested.", "known_errors": ["In a check against measurements, rev-vdW-DF2 met our marks for enthalpies and temperatures, but missed our mark for changes between like compounds. They're mostly halides, carbonyls, cyclopentadienyls and β-diketonates, with no amide or alkoxide. Some vibrations, single points and gases' shapes were redone after its first scores.", "On 69 measured crystals the enthalpy's mean error was 13% in rev-vdW-DF2, 13% in r²SCAN-D4, 19% in r²SCAN+rVV10 and 11% in PBE0-D4, with biases of +8%, +3%, +17% and +3%. Part of that is the measurements', as two of one compound differ by 13% on average, in the 39 that have several. In rev-vdW-DF2 the change between 92 like pairs was off by 14 kJ/mol (81% of its mean size), with the right sign in 40 of the 53 changes of 10 kJ/mol or more.", "On 29, the kelvins at which a measured pressure is reached were off by 8%, 12%, 8% and 12%, in that order of methods, and the pressures by a mean 1.0, 1.6, 1.0 and 1.7 powers of ten. For the 16 metal-organics, hypothetical packings included, log10 of the calculated pressure over the measured one averaged +1.2, +1.9, +0.1 and +2.4, and 9 M(acac)3's entropies of sublimation were 12 to 20% too high, which r²SCAN+rVV10's high enthalpies offset.", "Hypothetical packings were off by 24% in 25 enthalpies and 15% in 6 temperatures, in rev-vdW-DF2. The worst temperature, ZrBr4's, was off by -44%.", "A second DFT program, our DFT code, repeated 44 early crystals' static energies on the same structures. It differed by a mean 1.5% in r²SCAN+rVV10, but was always lower in rev-vdW-DF2: by 4 to 7% for compounds with carbon, and by up to 18% for halides.", "In small crystals, 680 eV (six tested) or finer grids (five) moved the static energies by 0.6% at most. Another 3 Å on the least vacuum and the mesh's least repeat (eleven) moved them by up to 0.3%, or 2% in SbI3. A larger cell for the vibrations moved six crystals' entropies by up to 1.6%, and their lowest optical modes by up to 7%, but in 39 whose first cell had forces of over 0.04 eV/Å it moved the entropy by up to 6%, and in 17 of those a low mode by 10 to 58%. ", "For a random 30 early molecules of over 35 atoms, a longer search of the gas's shapes, from another seed, gained at most 0.6 kJ/mol (0.3% of the static energy). "], "spin": {"net_unpaired_electrons": "0", "about": "No other spin of the crystal's own molecule was calculated."}, "sublimation": [{"change": "La(C12H24N3)3, crystal → La(C12H24N3)3, gas", "static_energy_kJ_per_mol": {"rev-vdW-DF2": 187.7, "r²SCAN-D4": 162.4, "r²SCAN+rVV10": 194.6, "PBE0-D4": 151.9, "range": "42.7 kJ/mol, 25% of their mean size"}, "enthalpy_at_298_K_kJ_per_mol_guessed_as_2RT_less": {"rev-vdW-DF2": 182.7, "r²SCAN-D4": 157.5, "r²SCAN+rVV10": 189.7, "PBE0-D4": 147.0, "range": "42.7 kJ/mol, 25% of their mean size"}}], "parts_of_the_first_static_energy_kJ_per_mol": {"parting_the_rigid_molecules_in_rev-vdW-DF2": 195.1, "their_relaxing_in_the_gas_in_rev-vdW-DF2": -7.4, "the_D4_term_of_r²SCAN-D4": 123.3, "the_D4_term_of_PBE0-D4": 188.6}, "in_rev-vdW-DF2": {"mean_bonds_Å": {"relaxed_crystal": {"La–N": 2.533}, "gas": {"La–N": 2.531}}, "crystal": {"density_g_per_cm3": 1.236, "short_contacts_between_molecules_Å": {"H···H": 2.18, "C···H": 2.84, "C···C": 3.53}, "space_group": "P-1", "hall_symbol": "-P 1", "cell_Å_and_degrees": [9.895, 11.947, 17.721, 82.223, 85.564, 88.667], "fractional_sites": "La 0.3522 0.2553 0.2886; N 0.6220 0.0262 0.1733; N 0.2271 0.5479 0.1319; N 0.2437 0.2473 0.5309; N 0.4090 0.0691 0.2391; N 0.5783 0.1985 0.2271; N 0.2064 0.3509 0.1852; N 0.3399 0.4649 0.2405; N 0.2052 0.1919 0.4094; N 0.4087 0.2690 0.4229; C 0.2371 0.9228 0.2416; C 0.3740 0.9317 0.3547; C 0.6351 0.3611 0.1306; C 0.7895 0.2985 0.2344; C 0.1223 0.1895 0.1350; C 0.2820 0.3208 0.0515; C 0.2897 0.5688 0.3493; C 0.5063 0.6039 0.2658; C 0.0059 0.3173 0.3930; C 0.9985 0.1082 0.3811; C 0.6139 0.1567 0.4474; C 0.6103 0.3674 0.4497; C 0.5678 0.9545 0.1228; C 0.7563 0.9923 0.1974; C 0.0961 0.5635 0.1000; C 0.3364 0.6141 0.0884; C 0.1916 0.1526 0.5850; C 0.2832 0.3441 0.5655; C 0.6637 0.9541 0.0508; C 0.8587 0.9862 0.1289; C 0.0546 0.6885 0.0919; C 0.3019 0.7403 0.0765; C 0.0716 0.1885 0.6367; C 0.1617 0.3870 0.6131; C 0.8049 0.9137 0.0731; C 0.1632 0.7616 0.0438; C 0.1064 0.2920 0.6736; C 0.3748 0.9514 0.2672; C 0.6902 0.2589 0.1818; C 0.1665 0.3123 0.1152; C 0.3563 0.5735 0.2677; C 0.0577 0.1983 0.4220; C 0.5280 0.2592 0.4670; C 0.5370 0.0971 0.2139; C 0.2571 0.4545 0.1852; C 0.2869 0.2346 0.4552; H 0.1573 0.9780 0.2641; H 0.2102 0.8344 0.2628; H 0.2369 0.9353 0.1788; H 0.4753 0.9469 0.3730; H 0.3459 0.8439 0.3773; H 0.3011 0.9894 0.3808; H 0.5705 0.3338 0.0888; H 0.7186 0.4118 0.0991; H 0.5732 0.4160 0.1655; H 0.7381 0.3582 0.2700; H 0.8769 0.3419 0.2015; H 0.8283 0.2273 0.2731; H 0.2081 0.1358 0.1549; H 0.0868 0.1576 0.0846; H 0.0391 0.1814 0.1804; H 0.3195 0.4076 0.0367; H 0.2481 0.2930 0.9993; H 0.3676 0.2657 0.0704; H 0.1804 0.5519 0.3504; H 0.3018 0.6493 0.3721; H 0.3363 0.5003 0.3875; H 0.5607 0.5395 0.3030; H 0.5174 0.6863 0.2862; H 0.5565 0.6089 0.2077; H 0.0491 0.3801 0.4243; H 0.0358 0.3398 0.3315; H 0.8945 0.3234 0.4009; H 0.8870 0.1080 0.3883; H 0.0291 0.1236 0.3193; H 0.0374 0.0240 0.4033; H 0.5558 0.0782 0.4628; H 0.7068 0.1479 0.4786; H 0.6430 0.1660 0.3855; H 0.6444 0.3820 0.3884; H 0.7007 0.3627 0.4828; H 0.5484 0.4410 0.4629; H 0.4661 0.9866 0.1093; H 0.5568 0.8655 0.1508; H 0.7497 0.9073 0.2322; H 0.7883 0.0515 0.2349; H 0.0213 0.5125 0.1384; H 0.0981 0.5345 0.0426; H 0.3552 0.5848 0.0315; H 0.4299 0.5971 0.1179; H 0.2740 0.1182 0.6216; H 0.1645 0.0847 0.5531; H 0.3200 0.4098 0.5195; H 0.3672 0.3221 0.6034; H 0.6232 0.8983 0.0133; H 0.6686 0.0402 0.0191; H 0.9563 0.9520 0.1489; H 0.8776 0.0724 0.0994; H 0.0385 0.7151 0.1494; H 0.9571 0.6988 0.0653; H 0.3823 0.7848 0.0379; H 0.3011 0.7737 0.1317; H 0.0425 0.1171 0.6807; H 0.9830 0.2089 0.6025; H 0.0818 0.4178 0.5747; H 0.1925 0.4593 0.6402; H 0.8763 0.9141 0.0221; H 0.7980 0.8250 0.1008; H 0.1345 0.8519 0.0406; H 0.1694 0.7408 0.9846; H 0.1845 0.2682 0.7147; H 0.0165 0.3215 0.7068; H 0.4517 0.8928 0.2453; H 0.7451 0.2034 0.1442; H 0.0785 0.3613 0.0925; H 0.3038 0.6410 0.2314; H 0.0237 0.1801 0.4834; H 0.4980 0.2447 0.5290"}, "gas": {"La(C12H24N3)3": {"search": "The learned potential OrbMol-v2 relaxed 48 shaken starts, with any groups turned, and no other isomer tried. DFT relaxed the shape that it has in the crystal's start, and the potential's lowest. The second ended lower, by 0.6 kJ/mol.", "ligand_atoms_at_bonding_distance": "La has 6 N", "dipole_D": 0.19, "structure_Å": "La 0.074 -0.086 0.003; N 3.432 -2.240 1.798; N -2.046 -1.446 -3.574; N -1.314 3.688 1.723; N 1.123 -1.607 1.731; N 2.482 -0.868 0.057; N -1.522 -1.619 -1.226; N -0.457 -0.033 -2.470; N -1.521 1.327 1.368; N 0.315 2.378 0.520; C -0.286 -2.732 3.385; C 0.705 -0.457 3.859; C 2.754 -1.969 -2.117; C 4.154 0.035 -1.491; C -2.952 -3.206 -0.024; C -0.618 -3.846 -0.739; C -1.261 2.252 -2.868; C 0.854 1.400 -3.957; C -3.671 1.097 0.204; C -3.351 0.226 2.555; C 2.482 2.505 1.662; C 2.087 3.717 -0.516; C 4.780 -1.691 1.786; C 3.346 -3.646 2.173; C -3.429 -1.893 -3.514; C -1.355 -1.758 -4.820; C -1.720 3.819 3.117; C -1.125 4.948 1.020; C 5.429 -1.869 3.161; C 4.010 -3.917 3.526; C -4.225 -1.291 -4.676; C -2.109 -1.222 -6.040; C -2.987 4.668 3.263; C -2.413 5.774 1.075; C 5.433 -3.349 3.558; C -3.575 -1.664 -6.012; C -2.833 6.004 2.530; C 0.915 -1.811 3.163; C 3.457 -1.224 -0.971; C -1.872 -3.032 -1.094; C -0.548 1.030 -3.468; C -2.970 1.318 1.553; C 1.454 3.252 0.796; C 2.350 -1.581 1.186; C -1.338 -1.046 -2.426; C -0.830 2.469 1.214; H -1.198 -2.279 2.959; H -0.463 -2.903 4.459; H -0.135 -3.707 2.895; H 0.503 -0.590 4.935; H -0.147 0.082 3.409; H 1.604 0.170 3.752; H 2.311 -2.908 -1.749; H 3.463 -2.216 -2.925; H 1.944 -1.351 -2.543; H 3.412 0.726 -1.925; H 4.889 -0.209 -2.273; H 4.673 0.566 -0.677; H -2.584 -2.837 0.948; H -3.227 -4.266 0.097; H -3.860 -2.636 -0.279; H -0.863 -4.912 -0.598; H -0.160 -3.468 0.191; H 0.129 -3.769 -1.545; H -2.291 1.989 -2.579; H -1.307 3.082 -3.594; H -0.729 2.605 -1.967; H 1.469 1.758 -3.114; H 0.813 2.201 -4.712; H 1.363 0.528 -4.398; H -3.437 1.922 -0.486; H -3.331 0.153 -0.257; H -4.767 1.050 0.327; H -4.440 0.197 2.717; H -3.037 -0.762 2.179; H -2.857 0.390 3.525; H 2.036 2.223 2.629; H 3.366 3.135 1.859; H 2.817 1.583 1.155; H 2.435 2.846 -1.097; H 2.955 4.370 -0.331; H 1.361 4.267 -1.135; H 4.717 -0.629 1.506; H 5.422 -2.200 1.032; H 3.859 -4.261 1.396; H 2.288 -3.944 2.173; H -3.847 -1.591 -2.542; H -3.503 -3.002 -3.581; H -1.265 -2.866 -4.917; H -0.334 -1.357 -4.764; H -0.898 4.307 3.690; H -1.854 2.813 3.539; H -0.835 4.724 -0.017; H -0.307 5.551 1.475; H 6.458 -1.472 3.133; H 4.865 -1.280 3.907; H 4.019 -5.004 3.717; H 3.412 -3.449 4.327; H -4.252 -0.192 -4.563; H -5.265 -1.656 -4.633; H -1.612 -1.574 -6.960; H -2.060 -0.118 -6.044; H -3.195 4.831 4.334; H -3.847 4.117 2.842; H -3.211 5.236 0.532; H -2.251 6.736 0.560; H 5.881 -3.486 4.555; H 6.066 -3.910 2.844; H -4.129 -1.219 -6.854; H -3.628 -2.762 -6.141; H -2.057 6.611 3.035; H -3.770 6.582 2.581; H 1.803 -2.278 3.625; H 4.225 -1.909 -0.568; H -2.257 -3.435 -2.049; H -1.145 0.701 -4.336; H -3.323 2.288 1.946; H 1.139 4.143 1.369"}}}, "run_times": ["r²SCAN single point on a molecule, to choose its spin, in VASP (118 atoms): 220 s on 32 vCPUs (AMD EPYC).", "rev-vdW-DF2 relaxation of a crystal and its cell in VASP (236 atoms): 1,723 s on 32 vCPUs (AMD EPYC).", "single points on a crystal, up to r²SCAN+rVV10, in VASP (236 atoms): 1,427 s on 32 vCPUs (AMD EPYC).", "single points on a crystal, up to PBE0, in VASP (236 atoms): 6,602 s on 32 vCPUs (Intel Xeon).", "rev-vdW-DF2 single point on a molecule in its crystal's shape, in VASP (118 atoms): 252 s on 32 vCPUs (AMD EPYC).", "a search of a molecule's shapes, with the learned potential OrbMol-v2 (118 atoms): 1,047 s on 8 vCPUs (AMD EPYC).", "rev-vdW-DF2 relaxation of a molecule in VASP, 2 runs (118 atoms): 3,751 to 6,686 s each on 32 vCPUs (AMD EPYC).", "single points on a molecule, up to r²SCAN+rVV10, in VASP (118 atoms): 1,568 s on 32 vCPUs (AMD EPYC).", "single points on a molecule, up to PBE0, in VASP (118 atoms): 1,353 s on 32 vCPUs (AMD EPYC)."]}